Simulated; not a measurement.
{"title": "Selective deposition: a molecule's loss from a full layer of Et₂S₂ [diethyl disulfide] on bare Mo(110), by heat", "notation": "A star marks what is bound to the surface. Where an atom or a bond is called the face's, it may be the layer's.", "scope": "Only a few sorts of loss were searched, and “the by-product” is whatever leaves the layer. The molecule's going back as it came isn't among them. What a scission leaves on the metal wasn't followed further. No other isomer of what leaves was searched.", "series": [{"series": "Selective deposition: a molecule's loss from a layer of Et₂S₂ [diethyl disulfide] on each surface, by heat", "what_changes": "the surface"}, {"series": "Selective deposition: a molecule's loss from a layer of each inhibitor on bare Mo(110), by heat", "what_changes": "the inhibitor"}], "method": {"slab": "The slab was cut from the bulk crystal, with 4 atomic layers. The lowest 2 are held at the bulk's places. Its pattern was then repeated in a wider cell. It carries a layer of C₂H₅S from Et₂S₂, held by S–Mo bonds (Et₂S₂ → 2 C₂H₅S*), with 4 in the cell, or 2.6 per nm². Learned potentials proposed that packing, and it's full by our own criterion. For each sort of loss up to three molecules were tried, from the half that the potential finds better held (or the nearest pairs, for a disulfide), and the easiest is given. A weaker one may go sooner, and the last ones later. For this record DFT relaxed all but the 44 held atoms of the slab's 152 (Mo₈₈C₁₆H₄₀S₈), in a periodic cell of 12.96 by 13.34 Å at 117° (1.54 nm²) that is 27.5 Å high.", "dft": "Plane-wave PAW DFT, with a cutoff of 510 eV (around which the plane waves fade out), a 2×2 mesh of k-points shifted from Γ by 0.5 and 0.5 of a step, Gaussian smearing of 0.2 eV and a dipole correction. Each gas is one molecule in a box, at the same cutoff. Structures were converged on r²SCAN+rVV10's own forces, to 0.03 eV/Å unless a doubt says otherwise, by our optimiser, in which a learned potential only chooses the next point. Each energy is then a single point with a search for lower electronic states, magnetic ones included. The values in optB88-vdW, rev-vdW-DF2 and RPBE are such single points on r²SCAN+rVV10's structures, and not those methods' own minima or saddles. RPBE has no dispersion term, so can put a state that dispersion binds, as it does a large adsorbed molecule, far too high.", "search_for_reactions": "The sorts of reaction were chosen by rule, from the molecule's groups and the face's sites. Each was searched with the potential PET-MAD (PET-MAD-S 1.6, learned from r²SCAN without spin), with D3(BJ) added, from many conformers at a few sites of each kind, by climbing from half-made bonds and by driving them. DFT followed the likeliest paths of the likeliest sorts, going by their tops and by how firmly their products are held. A product is its own path's, where one was joined, and a lower one may lie at another site. A saddle has a negative curvature in DFT, and was followed down on both sides. No barrier was searched for between the layer and a path's own start. A lower path, or another reaction altogether, may exist.", "warnings": "The optimiser's points go through the program's interface for dynamics, which can warn of a trajectory's energy whenever the search jumps to an unrelated structure. A real change of electronic state at a given structure shows against its single point, and is then listed as a doubt.", "states": "All of these are r²SCAN+rVV10's, unless a key names another method. An atom's number is its place in the cell, and a bonded neighbour is any atom within about 1.3 times the sum of the covalent radii, which at a saddle can be a mere contact. Energies count from the surface before the step, with any arriving gas far away. An imaginary wavenumber is from DFT's curvature along a direction that the optimiser's model gave, so its size is a lower limit. The dipole is the whole cell's, and is positive where its positive end is on top. Lists of vibrations hold the other atoms still, and so can give a smaller imaginary one. Positions are those of the molecule and the atoms that hold it, with the vacuum along +z."}, "known_errors": ["This method's transition states missed our check against measurements: r²SCAN+rVV10 put 18 of 19, mostly of small molecules on silicon and metals, lower against the gas than experiments do, and was off by 0.38 eV on average (76% of their mean size, or 3.7 decades in a rate at 250 °C), and rev-vdW-DF2 by 0.30 eV (59%). A second check judged r²SCAN+rVV10's mean errors by pass marks that we fixed beforehand. Its measurements are mostly of small molecules, and its desorptions mostly of weakly bound ones, near 200 K. The 55 free-energy barriers to desorption from metals were 22% off, mostly too high, which passes, but is no better than guessing one value for all (rev-vdW-DF2 was 30% off, mostly too low, and misses). Without Au and Ag r²SCAN+rVV10's error is 32%, which would miss. The 31 on bare oxides and graphite were 18% off, which passes (rev-vdW-DF2 was 29% off, and misses). The 20 prefactors of desorption were 1.5 decades off, mostly too high, which only just passes, but is no better than guessing one value for all. The 16 free-energy barriers to a first reaction on metals were 26% off, mostly too low, which misses (rev-vdW-DF2 was 26% off, mostly too low, and misses). The 14 free-energy barriers to a layer's decomposition on metals were 51% off, mostly too high, which misses, and is no better than guessing one value for all (rev-vdW-DF2 was 50% off, and misses). The worst was four times too high, in a perfect layer that left its fragments no free site, and 3 more layers gave no value. The 10 chances that a precursor reacts at a collision were 4.2 decades off, too high in 8, which misses, and is no better than guessing one value for all (rev-vdW-DF2 was 4.0 decades off, too high in 8, and misses). About half of those references are our estimates from the dose that saturates a face, whereas the calculation is for its best site. The 12 chances that H₂ or CH₄ reacts at a collision with a metal were 1.6 decades off, too high in 12, which passes (rev-vdW-DF2 was 1.0 decades off, too high in 10, and passes). The 43 full layers' densities were 27% off, which misses. On metals the outcome was right for 42 of 43 molecules that react on heating, and 18 of 27 that leave whole, which misses. Another 5 of its slowest cases hadn't ended. No rate was checked for a precursor of Mo, Ru or Hf, on a native oxide, or for any precursor on a layer.", "Outside the rates, energies are electronic ones, extrapolated to no smearing, with no zero-point, thermal or entropy terms and no spin–orbit coupling. They hold for this slab and coverage, and the slab's size wasn't varied for this case.", "The layer is one small, perfect patch, and its neighbours' rearranging adds noise to every energy. A molecule beside a gap, a step or an earlier loss may go much sooner. One that has made further bonds to the face or to its neighbours, which this layer leaves out, may go much later.", "These are calculated steps on ideal slabs, and no forecast of whether or where a film grows, even where the methods agree. A rule that we built on such steps called 22 of 50 published cases of selective deposition rightly (44%), where always saying “no selectivity” gets 25."], "doubts": ["Some of these results are doubtful; see the notes after them."], "reactions": [{"sort": "S–C scission", "equation": "C₂H₅S* → C₂H₅* + S*", "reacting_bonds": {"where_the_path's_search_began": "with the C brought to a Mo atom bonded to ten Mo and one S, for the first molecule that was tried", "bonds_to_break": ["S91–C90"], "pairs_that_the_search_drew_together": ["C90–Mo69"]}, "outcome": "One saddle was found on the path.", "values": [{"quantity": "energy of the highest saddle, from the surface before it", "eV": {"optB88-vdW": 0.5, "rev-vdW-DF2": 0.46, "RPBE": 0.7}}, {"quantity": "reaction energy with all the products on the surface, from the surface before it", "eV": {"optB88-vdW": -0.57, "rev-vdW-DF2": -0.61, "RPBE": -0.24}}], "states": [{"state": "the path's start", "is": "a minimum", "energy_eV": 0.04, "lengths_Å": {"S91–C90": 1.87, "C90–Mo69": 3.41}}, {"state": "the saddle", "is": "a saddle", "lengths_Å": {"S91–C90": 2.26, "C90–Mo69": 2.49}, "imaginary_wavenumber_per_cm": 357, "bonded_neighbours_Å": {"Mo69": "C90 2.49, S91 2.54, 10 Mo at 2.66 to 3.20", "C90": "H96 1.09, H95 1.12, C89 1.50, S91 2.26, Mo69 2.49", "S91": "C90 2.26, Mo70 2.37, Mo73 2.40, Mo69 2.54"}, "bader_charges_e": {"Mo69": 0.3, "C90": -0.2, "S91": -0.77}, "work_function_eV": 2.79, "dipole_e_Å": 1.74}, {"state": "the path's end", "is": "a minimum", "lengths_Å": {"S91–C90": 3.56, "C90–Mo69": 2.27}, "bonded_neighbours_Å": {"Mo69": "C90 2.27, 10 Mo at 2.64 to 3.21, S91 2.98", "C90": "H96 1.10, H95 1.11, C89 1.53, Mo69 2.27, Mo68 2.51", "S91": "Mo70 2.39, Mo73 2.40, Mo74 2.57, Mo69 2.98"}, "bader_charges_e": {"Mo69": 0.36, "C90": -0.4, "S91": -0.95}, "work_function_eV": 2.8, "dipole_e_Å": 1.73, "other_bonds_since_the_reactants": "Mo68–C90 and Mo74–S91 formed"}], "vibrations_at_its_top": {"method": "r²SCAN+rVV10, harmonic, with imaginary wavenumbers written as negative", "moving_atoms": "CH2MoS", "zero_point_energy_less_the_reactants_eV": -0.09, "wavenumbers_per_cm": [3127, 2684, 1357, 1035, 999, 773, 601, 354, 296, 268, 223, 174, 163, 151, -320]}, "positions_Å": {"the saddle": "Mo69 3.83 8.65 12.74; Mo70 3.43 5.89 12.60; Mo73 1.11 8.07 12.60; C89 2.95 9.39 16.17; C90 3.91 8.73 15.23; S91 2.50 7.20 14.35; H95 4.51 9.48 14.66; H96 4.59 8.01 15.67", "the path's end": "Mo68 4.19 11.24 12.78; Mo69 3.76 8.63 12.73; Mo70 3.49 5.91 12.59; Mo73 1.11 8.13 12.59; Mo74 0.75 5.38 12.61; C89 3.05 9.59 15.80; C90 4.13 9.66 14.72; S91 2.08 6.77 14.32; H95 4.67 10.62 14.83; H96 4.93 8.94 14.95"}}, {"sort": "loss of an alkene", "equation": "C₂H₅S* → C₂H₄ + SH*", "reacting_bonds": {"where_the_product's_search_began": "with a hydrogen going to an S atom bonded to one C and three Mo, for the second molecule that was tried", "bonds_to_form": ["H110–S107"], "bonds_to_break": ["S107–C106", "C105–H110"]}, "outcome": "No path for this step was found, so the barrier is unknown. The search ended thus: “What stays took another site.”", "doubts": ["Some of these results are doubtful; see the notes after them."], "notes_on_the_results": {"doubts": ["The surface after the step isn't the equation's product, since H110–S107 parted again as it relaxed."]}}], "rates": {"about": "Rates are by transition-state theory, from each named method's energies on r²SCAN+rVV10's structures, with a value for each temperature. The spread is the range of the methods' logarithms. rev-vdW-DF2 and optB88-vdW are close kin, so their agreement shows little. Gases are ideal, with their translation, rigid rotation, symmetry number and spin. Calculated vibrations are r²SCAN+rVV10's harmonic ones, of the whole molecule and of the surface's light atoms that it engages. A small imaginary one counts as real, and any under 50 cm⁻¹ is raised to that. Estimated vibrations come from a rule of ours, which turns a gas's rigid motions into soft vibrations and is fitted to calculated ones, so their prefactors are only typical ones. On 919 calculated states, most of them outside that fit, it misses the free energy's thermal part by 12% on average (about 13-fold in a rate at 280 °C), and by far more with bulky ligands, so it's shifted to match a like calculated state where there is one. Every site is taken to cover 0.2 nm², to match the calculated one, to ignore its neighbours and to trap each molecule that strikes it while it's empty. Desorption follows from that by detailed balance. “At once” marks a constant over kT/h, about 10¹³ s⁻¹, where this theory fails and no spread is given. A reaction's rate is how fast an unreacted site is converted for good, if that were its only reaction. A product can fall back until its by-product leaves, or until a further step uses it up, which is assumed to take a second. Only the time that a site spends unreacted is counted, so a rate can exceed that step's. A layer's group that leaves as a molecule counts as lost only once it's in the gas. Tunnelling, other conformers and a weakly bound molecule's free gliding are left out, so the spread isn't the whole error. These are single steps on an ideal face, and not rates of growth.", "celsius": [150, 250, 350, 450], "reactions": [{"equation": "C₂H₅S* → C₂H₅* + S*", "note": "By r²SCAN+rVV10 at 250 °C its product mostly falls back, so its rate rests on the assumed further step, and would be higher if that is quicker, as when its parts move apart on the metal or one of them desorbs.", "vibrations": "calculated and estimated", "over_its_transition_state": {"log10_prefactor_per_second_at_250_C": 13.2, "arrhenius_activation_energy_eV_at_250_C": {"r²SCAN+rVV10": 0.46, "rev-vdW-DF2": 0.4, "optB88-vdW": 0.44}, "log10_rate_constant_per_second": {"rev-vdW-DF2": [8.5, 9.4, 10.0, 10.5], "optB88-vdW": [8.0, 9.0, 9.7, 10.2]}}, "log10_reverse_rate_constant_per_second": {"rev-vdW-DF2": [0.2, 2.7, 4.4, 5.7], "optB88-vdW": [0.2, 2.8, 4.5, 5.7]}, "log10_rate_of_first_reaching_its_product_per_site_per_second": {"rev-vdW-DF2": [8.5, 9.4, 10.0, 10.5], "optB88-vdW": [8.0, 9.0, 9.7, 10.2]}, "log10_rate_per_site_per_second_if_it_were_the_only_reaction": {"rev-vdW-DF2": [8.1, 6.7, 4.7], "optB88-vdW": [6.2, 5.2, 4.4]}}, {"equation": "C₂H₅S* → C₂H₄ + SH*", "note": "No path was found, so it has no rate."}]}, "notes_on_the_results": {"doubts": ["The layer is crowded, in that its weakest molecule gains 1.1 eV less than a lone one in r²SCAN+rVV10. Any one molecule's loss can relieve that, so a fast loss may only thin the layer.", "In C₂H₅S* → C₂H₅* + S* nothing was followed to the gas. Its products lie where the path ended, which may be far above their lowest places. So the molecule may decompose nearly as fast as it crosses that top."]}, "run_times": ["r²SCAN+rVV10 relaxation, with the learned potential PET-MAD choosing the steps, 4 runs (146 to 152 atoms): 181 to 1,903 s each on 16 vCPUs (AMD EPYC, Intel Xeon).", "r²SCAN+rVV10 single point, with a search for lower electronic states, 8 runs (146 to 152 atoms): 1,057 to 2,112 s each on 16 vCPUs (AMD EPYC, Intel Xeon).", "search for the step's paths with the learned potential PET-MAD and D3(BJ), 2 runs (152 atoms): 1,843 to 7,681 s each on 32 vCPUs (Intel Xeon).", "r²SCAN+rVV10 search for saddles and their ends in the DFT code, with the learned potential PET-MAD choosing the steps, 2 runs (152 atoms): 5,058 to 19,522 s each on 16 vCPUs (AMD EPYC).", "rev-vdW-DF2 single point, with a search for lower electronic states, 3 runs (146 to 152 atoms): 462 to 974 s each on 16 vCPUs (AMD EPYC, Intel Xeon).", "optB88-vdW single point, with a search for lower electronic states, 3 runs (146 to 152 atoms): 722 to 955 s each on 16 vCPUs (AMD EPYC, Intel Xeon).", "RPBE single point, with a search for lower electronic states, 3 runs (146 to 152 atoms): 616 to 941 s each on 16 vCPUs (AMD EPYC, Intel Xeon).", "rev-vdW-DF2 single points on 2 structures in the DFT code, with a search for lower electronic states (152 atoms): 1,410 s on 16 vCPUs (AMD EPYC).", "optB88-vdW single points on 2 structures in the DFT code, with a search for lower electronic states (152 atoms): 1,141 s on 16 vCPUs (AMD EPYC).", "RPBE single points on 2 structures in the DFT code, with a search for lower electronic states (152 atoms): 1,313 s on 16 vCPUs (AMD EPYC).", "search for the lowest product with the learned potential PET-MAD and D3(BJ) (152 atoms): 466 s on 32 vCPUs (AMD EPYC).", "r²SCAN+rVV10 relaxation of a molecule in the DFT code, with the learned potential PET-MAD choosing the steps (6 atoms): 62 s on 8 vCPUs (Intel Xeon).", "r²SCAN+rVV10 single point of a molecule in the DFT code, with a search for lower electronic states (6 atoms): 70 s on 8 vCPUs (Intel Xeon).", "r²SCAN+rVV10 search near a path's top in the DFT code, with the learned potential PET-MAD choosing the steps (152 atoms): 2,202 s on 16 vCPUs (Intel Xeon).", "rev-vdW-DF2 single point of a molecule in the DFT code, with a search for lower electronic states (6 atoms): 56 s on 8 vCPUs (Intel Xeon).", "optB88-vdW single point of a molecule in the DFT code, with a search for lower electronic states (6 atoms): 53 s on 8 vCPUs (Intel Xeon).", "RPBE single point of a molecule in the DFT code, with a search for lower electronic states (6 atoms): 33 s on 8 vCPUs (Intel Xeon).", "r²SCAN+rVV10 force constants by finite differences in the DFT code, 2 runs (152 atoms): 2,755 to 2,796 s each on 16 vCPUs (Intel Xeon)."]}